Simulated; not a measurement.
{"formula": "Sc2MgPt", "space_group": "P4/mmm", "property": "Bader charges", "method": {"name": "r²SCAN, with Bader's analysis of the density", "program": "our DFT code", "known_error": "In our tests on over 100 crystals, our DFT code's and VASP's mean charges of an element differed by 0.01 e in the median, and by about 0.3 e at most, in perchlorates, where our DFT code's match a calculation with all the electrons."}, "notes": ["A Bader charge is not an oxidation state: in a salt it's usually smaller, and in an alloy it also counts how the atoms share the space.", "Our own script averages the atoms' charges, and gives any maximum of the density on a bond between two like atoms of a non-metal or metalloid to those atoms.", "Electrons between the atoms, as in an electride, count as an atom's unless the density has a maximum there.", "The values leave out spin–orbit coupling."], "caution": "Some of these results are doubtful; see the notes after them.", "structure": {"cell": {"a": 3.404, "c": 6.973}, "sites": [["Sc", "2g", 0, 0, 0.2817], ["Mg", "1c", 0.5, 0.5, 0], ["Pt", "1d", 0.5, 0.5, 0.5]], "relaxed_in": "r²SCAN", "starting_structure": "a calculated one from the Alexandria database"}, "values": {"mean_charges_e": {"Sc": 1.4, "Mg": null, "Pt": -2.57}, "mean_basin_volumes_Å3": {"Sc": 13.1, "Mg": 20.2, "Pt": 32.9}, "electrons_outside_the_atoms_per_formula_unit": null}, "ground_state": {"method": "r²SCAN", "program": "our DFT code", "energy_above_hull_meV_per_atom": 79, "magnetic_order": "none"}, "notes_on_the_results": {"notes": ["The density has maxima away from the nuclei, whose 0.17 electrons per formula unit belong to no atom.", "Some are so faint that a small change of the density could remove them. Mg has −0.06 e with them and about −0.23 without, so its charge is not settled."]}, "run_times": {"this_property": ["Our DFT code, r²SCAN single point with Bader charges (4 atoms, 2,700 k-points): 15 s on 4 vCPUs (AMD EPYC)."]}}